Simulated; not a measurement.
{"formula": "Si3N4", "space_group": "Fd-3m", "property": "the elastic constants, and the bulk, shear and Young's moduli, in a hybrid", "method": {"name": "small strains in a hybrid, starting from the crystal as relaxed in HSEsol", "program": "dft", "run_in": "HSEsol", "as_run": ["The DFT code strained the relaxed crystal in HSEsol. Its stresses are corrected for a coarse k-mesh by runs of r²SCAN."], "in_general": "The crystal is strained slightly along each independent direction, in the hybrid that relaxed it and its own magnetic order. Each cell's atoms are relaxed on a coarse k-mesh, and r²SCAN's change of stress on a fine one corrects for that, except in a magnetic or correlated insulator, or where a strain nearly closes r²SCAN's gap. The moduli are Hill's means at 0 K. The DFT code relaxes the crystal and each strained cell's atoms, and gives the stresses. Our own scripts combine them and fit the constants."}, "notes": ["The DFT code strained the relaxed crystal in HSEsol. Its stresses are corrected for a coarse k-mesh by runs of r²SCAN."], "structure": {"origin_choice": 2, "cell": {"a": 7.682}, "sites": [["Si", "8a", 0.125, 0.125, 0.125], ["Si", "16d", 0.5, 0.5, 0.5], ["N", "32e", 0.2575, 0.2575, 0.2575]], "relaxed_in": "HSEsol", "starting_structure": "a calculated one from the Open Quantum Materials Database"}, "values": {"bulk_modulus_in_GPa": 341, "shear_modulus_in_GPa": 279, "Young's_modulus_in_GPa": 658}, "notes_on_the_results": {"notes": ["Elastic constants in GPa (atoms relaxed under strains of about 1%): C₁₁ = 592, C₁₂ = 216, C₄₄ = 363.", "A polycrystal, by Hill's mean: bulk modulus 341 GPa, shear modulus 279 GPa, Young's modulus 658 GPa, Poisson's ratio 0.18.", "Held at the hybrid's lattice and not its own, and with its atoms relaxed, r²SCAN gives a bulk modulus of 347 GPa and a shear modulus of 283 GPa."]}, "run_times": {"this_calculation": ["r²SCAN relaxation in a fixed cell for the elastic constants (14 atoms, 6×6×6 k-mesh, 3 steps): 10 s on 4 vCPUs (AMD EPYC).", "r²SCAN relaxation in a fixed cell for the elastic constants, 2 runs (14 atoms, 6×6×6 k-mesh, 4 steps): 6 s each on 16 vCPUs (AMD EPYC).", "HSEsol relaxation in a fixed cell for the elastic constants, 2 runs (14 atoms, 3×3×3 k-mesh): 16 s (3 steps) and 18 s (2 steps) on 16 vCPUs.", "r²SCAN single point for the elastic constants, 4 runs (14 atoms): from 4 s (3×3×3 k-mesh) to 6 s (6×6×6 k-mesh) on 4 vCPUs (AMD EPYC), summing to 20 s.", "Together these used 14 vCPU-minutes."]}}